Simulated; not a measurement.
{"formula": "La3AgSiS7", "space_group": "P6_3", "property": "electric field gradients and quadrupole couplings", "method": {"name": "r²SCAN", "program": "dft", "known_error": "In our tests on 74 crystals, 83 quadrupole couplings of various elements lay typically 10% from the measured ones, and within 25% four times in five, though small ones can be far off."}, "notes": ["The gradients are for atoms at rest. Vzz is the tensor's principal value of largest size. A coupling is the size of eQVzz/h, for the isotope's tabulated quadrupole moment Q (Stone, IAEA, INDC(NDS)-0833, 2021). A site's number counts its element's sites in the structure's order.", "The remaining notes are on the crystal's structure and ground state.", "r²SCAN puts Cu's and Ag's filled d levels too high, so such a compound's gap is typically 0.6 to 1.1 eV too narrow, and can close."], "caution": "Some of these results are doubtful; see the notes after them.", "structure": {"cell": {"a": 10.497, "c": 5.817}, "sites": [["Ag", "2a", 0, 0, 0], ["La", "6c", 0.121, 0.3596, 0.0363], ["Si", "2b", "1/3", "2/3", 0.6251], ["S", "2b", "1/3", "2/3", 0.2638], ["S", "6c", 0.0868, 0.2637, 0.5243], ["S", "6c", 0.1194, 0.5935, 0.7659]], "relaxed_in": "r²SCAN", "starting_structure": "a measured one from the Crystallography Open Database"}, "values": {"sites": {"Ag": {"Vzz_1e21_V_per_m2": 16.2, "asymmetry": 0.0}, "La": {"Vzz_1e21_V_per_m2": -7.59, "asymmetry": 0.94, "Vzz_axis": "at 24° to its shortest bond (to S)", "isotope": "139La", "quadrupole_coupling_size_MHz": 37.8, "highest_NQR_line_MHz": 7.32}, "Si": {"Vzz_1e21_V_per_m2": -1.01, "asymmetry": 0.0}, "S1": {"Vzz_1e21_V_per_m2": 9.58, "asymmetry": 0.0, "isotope": "33S", "quadrupole_coupling_size_MHz": 16.1, "highest_NQR_line_MHz": 8.04}, "S2": {"Vzz_1e21_V_per_m2": 3.79, "asymmetry": 0.5, "isotope": "33S", "quadrupole_coupling_size_MHz": 6.36, "highest_NQR_line_MHz": 3.31}, "S3": {"Vzz_1e21_V_per_m2": 10.0, "asymmetry": 0.06, "isotope": "33S", "quadrupole_coupling_size_MHz": 16.8, "highest_NQR_line_MHz": 8.42}}}, "ground_state": {"method": "r²SCAN", "program": "dft", "energy_above_hull_meV_per_atom": 0, "magnetic_order": "none"}, "notes_on_the_results": {"notes": ["Where the asymmetry is near 1, Vzz's sign and axis say little."]}, "run_times": {"this_property": ["r²SCAN single point with electric field gradients (24 atoms, 112 k-points): 17 s on 16 vCPUs (AMD EPYC)."]}}